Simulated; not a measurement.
{"formula": "BeZnGe2As4", "space_group": "I-42m", "property": "Bader charges", "method": {"name": "r²SCAN, with Bader's analysis of the density", "program": "our DFT code", "known_error": "In our tests on over 100 crystals, our DFT code's and VASP's mean charges of an element differed by 0.01 e in the median, and by about 0.3 e at most, in perchlorates, where our DFT code's match a calculation with all the electrons."}, "notes": ["A Bader charge is not an oxidation state: in a salt it's usually smaller, and in an alloy it also counts how the atoms share the space.", "Our own script averages the atoms' charges, and gives any maximum of the density on a bond between two like atoms of a non-metal or metalloid to those atoms."], "caution": "The crystal's structure or ground state is in some doubt; see the notes after the results.", "structure": {"cell": {"a": 5.536, "c": 10.987}, "sites": [["Be", "2a", 0, 0, 0], ["Zn", "2b", 0, 0, 0.5], ["Ge", "4d", 0, 0.5, 0.25], ["As", "8i", 0.2367, 0.2367, 0.1157]], "relaxed_in": "r²SCAN", "starting_structure": "a calculated one from the Alexandria database"}, "values": {"mean_charges_e": {"Be": 1.57, "Zn": 0.55, "Ge": 0.52, "As": -0.79}, "mean_basin_volumes_Å3": {"Be": 2.6, "Zn": 15.4, "Ge": 19.2, "As": 28.0}}, "ground_state": {"method": "r²SCAN", "program": "our DFT code", "energy_above_hull_meV_per_atom": 15, "magnetic_order": "none"}, "notes_on_the_results": {"notes": ["The remaining notes are on the crystal's structure and ground state.", "In r²SCAN, a gap as narrow as this crystal's is often half the real one, or less."]}, "run_times": {"this_property": ["Our DFT code, r²SCAN single point with Bader charges (8 atoms, 600 k-points): 34 s on 4 vCPUs (AMD EPYC)."]}}